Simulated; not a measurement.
{"formula": "CsZn2CrBr8", "space_group": "R-3", "property": "band gap", "method": {"name": "HSE06, without phonons or spin–orbit coupling", "program": "dft", "known_error": "In our tests on 44 magnetic insulators of 3d metals, HSE06 missed the measured gap, mostly an edge of absorption, by 0.7 eV on average, and was usually too wide."}, "notes": ["The least direct gap is taken within one spin.", "HSE06's band edges were sought on its k-mesh, at points where the ground state's bands lie at or near their edges, and where its own levels pointed to a narrower gap. So a place that symmetry doesn't fix is usually taken from those bands, and is only rough.", "Coordinates of k are in the reciprocal axes of the conventional cell.", "The remaining notes are on the crystal's structure and ground state.", "r²SCAN+U+rVV10 can choose the wrong magnetic order, or give one to a crystal that really has none."], "caution": "The crystal's structure or ground state is in some doubt; see the notes after the results.", "values": {"band_gap_eV": 2.36, "gap_type": "indirect", "valence_top_at": "near k = (0.31, 0.32, 0.7)", "conduction_bottom_at": "zone-boundary point k = (0, 0.5, 1)", "least_direct_gap_eV": 2.43, "least_direct_gap_at": "near k = (0.28, 0.19, 1.2)", "sizes_of_the_largest_moments_within_atomic_spheres_μB": {"Cr": 2.93}}, "structure": {"cell": {"a": 6.521, "c": 28.452}, "sites": [["Cs", "3a", 0, 0, 0], ["Zn", "6c", 0, 0, 0.2433], ["Cr", "3b", 0, 0, 0.5], ["Br", "6c", 0, 0, 0.3254], ["Br", "18f", 0.008, 0.3624, 0.2181]], "relaxed_in": "r²SCAN+U+rVV10 (U = 1 eV on Cr)", "starting_structure": "a calculated one from the Alexandria database"}, "ground_state": {"method": "r²SCAN+U+rVV10", "program": "dft", "energy_above_hull_meV_per_atom": 49, "band_gap_eV": 1.49, "magnetic_order": "ferromagnetic", "kind_of_order_is_decided_in_this_method": false}, "notes_on_the_results": {"notes": ["Both edges belong to the majority spin.", "The remaining notes are on the crystal's structure and ground state.", "The crystal's relaxation moved far from the starting structure.", "The magnetic order is undecided, since the lowest states are too close to rank with confidence."]}, "run_times": {"this_property": ["HSE06 single point with band energies (12 atoms, 25 k-points, bands at 6 k-points, spin-polarised): 61 s on 16 vCPUs (Intel Xeon)."]}}